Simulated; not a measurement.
{"formula": "Ca5LaMg6", "space_group": "Immm", "property": "electric field gradients and quadrupole couplings", "method": {"name": "r²SCAN", "program": "dft", "known_error": "In our tests on 74 crystals, 83 quadrupole couplings of various elements lay typically 10% from the measured ones, and within 25% four times in five, though small ones can be far off."}, "caution": "Some of these results are doubtful; see the notes after them.", "structure": {"cell": {"a": 5.633, "b": 7.909, "c": 16.946}, "sites": [["Ca", "2a", 0, 0, 0], ["Ca", "4i", 0, 0, 0.3345], ["Ca", "4j", 0.5, 0, 0.1657], ["La", "2d", 0.5, 0, 0.5], ["Mg", "4h", 0, 0.2491, 0.5], ["Mg", "8l", 0, 0.2521, 0.1674]], "relaxed_in": "r²SCAN", "starting_structure": "a calculated one from the Alexandria database"}, "values": {"sites": null}, "ground_state": {"method": "r²SCAN", "program": "dft", "energy_above_hull_meV_per_atom": 18, "magnetic_order": "none"}, "notes_on_the_results": {"notes": ["The gradients are for atoms at rest. Vzz is the tensor's principal value of largest size, in 10²¹ V/m², and η its asymmetry. C_Q is the size of eQVzz/h, for ¹³⁹La, which has spin 7/2 and Q = +206 mb (Stone, IAEA, INDC(NDS)-0833, 2021). A site's number counts its element's sites in the structure's order. None is given as a value, since a gradient at La didn't settle.", "The gradient at La didn't settle, since its Vzz of about +0.93 changes by 0.39 on a coarser mesh of k-points.", "Vzz at other sites: Ca1 −0.94, Ca2 +0.49, Ca3 −0.12 (with η = 0.81, so of unsure sign), Mg1 +0.15, Mg2 −0.18.", "At another element's site that isn't called unsure, a coarser mesh of k-points may change the gradient by up to a quarter, or by 0.04 × 10²¹ V/m² where it is small."]}, "run_times": {"this_property": ["r²SCAN single point with electric field gradients, 2 runs (12 atoms): 11 s (243 k-points) and 14 s (480 k-points) on 16 vCPUs (AMD EPYC)."]}}